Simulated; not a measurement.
{"formula": "In2Sn3Bi2", "space_group": "Pnnm", "property": "Bader charges", "method": {"name": "r²SCAN+rVV10, with Bader's analysis of the density", "program": "our DFT code", "known_error": "In our tests on over 100 crystals, our DFT code's and VASP's mean charges of an element differed by 0.01 e in the median, and by about 0.3 e at most, in perchlorates, where our DFT code's match a calculation with all the electrons."}, "notes": ["A Bader charge is not an oxidation state: in a salt it's usually smaller, and in an alloy it also counts how the atoms share the space.", "Our own script averages the atoms' charges, and gives any maximum of the density on a bond between two like atoms of a non-metal or metalloid to those atoms.", "Electrons between the atoms, as in an electride, count as an atom's unless the density has a maximum there.", "The values leave out spin–orbit coupling."], "structure": {"cell": {"a": 6.618, "b": 10.668, "c": 5.667}, "sites": [["In", "4g", 0.1807, 0.2711, 0], ["Sn", "2a", 0, 0, 0], ["Sn", "4g", 0.4115, 0.8629, 0], ["Bi", "4g", 0.2836, 0.578, 0]], "relaxed_in": "r²SCAN+rVV10", "starting_structure": "a calculated one from the Alexandria database"}, "values": {"mean_charges_e": {"In": 0.18, "Sn": -0.07, "Bi": -0.07}, "mean_basin_volumes_Å3": {"In": 25.7, "Sn": 28.3, "Bi": 31.9}}, "ground_state": {"method": "r²SCAN+rVV10", "program": "our DFT code", "energy_above_hull_meV_per_atom": 138, "magnetic_order": "none"}, "notes_on_the_results": {"notes": ["The remaining notes are on the crystal's structure and ground state.", "The crystal's relaxation began in space group P2_1/c with 14 atoms in the primitive cell, and ended within 0.03 Å of the higher symmetry of space group Pnnm."]}, "run_times": {"this_property": ["Our DFT code, r²SCAN+rVV10 single point with Bader charges (14 atoms, 240 k-points): 25 s on 16 vCPUs (AMD EPYC)."]}}